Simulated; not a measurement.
{"formula": "Mn5VO12", "space_group": "C2/m", "property": "magnetic ground state among collinear orders", "method": {"name": "r²SCAN+U+rVV10 (U = 1.7 eV on Mn and 1 eV on V)", "program": "dft", "known_error": "On oxides and halides with a U in our tests, it told rightly whether a magnet has a net moment or is an antiferromagnet in 158 of 184, missed measured ordered moments by 0.3 μB on average, and gave an order to 10 of 11 that really have none. Its competing phases and elements may have used any of our builds. Put on one zero, their energies agreed within 0.13 meV per atom in nine of ten, but about one magnetic run in fifty ended in another state."}, "notes": ["The moments are spins alone, and a site's is that within a sphere whose radius is about 0.4 of its atom's shortest bond.", "A label such as Mn1 counts that element's sites, in the structure's order.", "In our tests on oxides, the gap in r²SCAN with a U missed measured ones by 0.5 eV on average, and was about as often too wide as too narrow."], "caution": "Some of these results are doubtful; see the notes after them.", "values": {"magnetic_order": "ferromagnetic", "kind_of_order_is_decided_in_this_method": false, "net_moment_μB_per_formula_unit": 16.0, "magnetisation_T": 0.98, "site_moments_μB": {"Mn1": 2.71, "Mn2": 2.71, "Mn3": 2.69, "V": 0.81, "O1": -0.04, "O2": -0.05, "O3": -0.04, "O4": -0.05}, "list_of_orders": [{"order": "parallel spins", "energy_meV_per_magnetic_atom": 0}, {"order": "spins opposed in none of the Mn3–Mn3 pairs at 2.86 Å, none of the Mn3–V pairs at 2.87 Å and half of the Mn2–Mn3 pairs at 4.71 Å", "energy_meV_per_magnetic_atom": 0.7}, {"order": "spins opposed in none of the Mn3–Mn3 pairs at 2.86 Å, none of the Mn3–V pairs at 2.87 Å and all of the Mn2–Mn3 pairs at 4.71 Å", "energy_meV_per_magnetic_atom": 1.4}, {"order": "Mn opposed to V (spins opposed in none of the Mn3–Mn3 pairs at 2.86 Å, all of the Mn3–V pairs at 2.87 Å and none of the Mn2–Mn3 pairs at 4.71 Å)", "energy_meV_per_magnetic_atom": 10.4}, {"order": "spins opposed in all of the Mn3–Mn3 pairs at 2.86 Å, 2/3 of the Mn3–V pairs at 2.87 Å and none of the Mn2–Mn3 pairs at 4.71 Å", "energy_meV_per_magnetic_atom": 11.5}]}, "structure": {"cell": {"a": 4.954, "b": 8.668, "c": 8.963, "beta": 79.86}, "sites": [["Mn", "2a", 0, 0, 0], ["Mn", "4g", 0, 0.3333, 0], ["Mn", "4h", 0, 0.1679, 0.5], ["V", "2d", 0, 0.5, 0.5], ["O", "4i", 0.2048, 0, 0.3938], ["O", "4i", 0.3679, 0, 0.8932], ["O", "8j", 0.2012, 0.3285, 0.3914], ["O", "8j", 0.1322, 0.1666, 0.1066]], "relaxed_in": "r²SCAN+U+rVV10 (U = 1.7 eV on Mn and 1 eV on V)", "starting_structure": "a calculated one from the Materials Project"}, "ground_state": {"method": "r²SCAN+U+rVV10", "program": "dft", "energy_above_hull_meV_per_atom": 117}, "notes_on_the_results": {"notes": ["By their coarse meshes of k-points, the list's energies can be several meV off.", "The magnetic order is undecided, since the lowest states are too close to rank with confidence. One of them has opposed spins and no net moment, and the values are for another.", "This is the lowest state found from 63 collinear starts. The list's distances and energies, per Mn or V atom, are from rougher runs with fewer k-points, on the structure relaxed from parallel spins. With the full k-points, and relaxed only where that promised a gain, the best other state lies 0.7 meV per Mn or V atom higher. The list leaves out further states, from +8.2 up.", "The electrons with a U may settle in several states, and this is the lowest that a search found in this cell."]}}